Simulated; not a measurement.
{"formula": "C2H6TeSBr4", "space_group": "P-1", "property": "refractive index and optical absorption", "method": {"name": "r²SCAN+rVV10 by independent particles, moved to HSE06's gap, without excitons, local fields, phonons or spin–orbit coupling", "program": "dft", "known_error": "In our tests on three crystals of molecules or rare-gas atoms the refractive index was 6 to 9% too high, partly because their relaxed cells are denser than the measured ones."}, "notes": ["Local fields, which are strong in a molecule or a molecular ion, would lower the index most along its bonds, and can halve the birefringence. If p, d or f levels of Te form a band edge, spin–orbit coupling mixes them, which can brighten a weak or forbidden transition, though not one that parity forbids, and can shrink the spread between polarisations.", "The onsets rest on HSE06's gap, which is too narrow in such crystals, and leave out excitons, which lower a real edge and so take back much of that error, or reverse it. In our two tests, that gap lay 0.3 and 0.4 eV above the measured edge of absorption.", "Coordinates of k are in the reciprocal axes of the conventional cell.", "The remaining notes are on the crystal's structure and ground state.", "In a crystal of molecules, the gap in r²SCAN+rVV10 was typically 35 to 45% narrower than by G₀W₀ in our tests.", "With spin–orbit coupling a gap in r²SCAN+rVV10 is usually too narrow, so it needn't be nearer the real one than the gap without."], "caution": "Some of these results are doubtful; see the notes after them.", "structure": {"cell": {"a": 7.488, "b": 8.598, "c": 8.973, "alpha": 74.31, "beta": 85.74, "gamma": 67.28}, "sites": [["C", "2i", 0.0495, 0.3213, 0.3943], ["C", "2i", 0.2023, 0.3601, 0.7778], ["H", "2i", 0.0598, 0.6512, 0.5189], ["H", "2i", 0.118, 0.1811, 0.407], ["H", "2i", 0.1031, 0.3023, 0.7569], ["H", "2i", 0.1601, 0.3722, 0.403], ["H", "2i", 0.2828, 0.2836, 0.8867], ["H", "2i", 0.3018, 0.3652, 0.6832], ["Te", "2i", 0.3391, 0.7208, 0.8093], ["S", "2i", 0.0608, 0.5762, 0.7971], ["Br", "2i", 0.0247, 0.9899, 0.7883], ["Br", "2i", 0.3236, 0.6169, 0.1502], ["Br", "2i", 0.3787, 0.7608, 0.5162], ["Br", "2i", 0.4522, 0.0982, 0.1779]], "relaxed_in": "r²SCAN+rVV10", "starting_structure": "a measured one from the Crystallography Open Database"}, "values": {"refractive_index_at_long_wavelengths": 2.25, "electronic_permittivity": 5.06, "refractive_index_at_589_nm": 2.49, "refractive_index_at_589_nm_by_polarisation": {"at 25° from c": 2.41, "at 13° from b": 2.53, "at 17° from a": 2.54}, "birefringence_at_long_wavelengths": 0.081, "birefringence_at_589_nm": 0.127, "abbe_number": null, "onset_of_direct_absorption_at_1_per_μm_eV": 2.67, "onset_above_band_gap_eV": 0.09, "onset_of_direct_absorption_at_10_per_μm_eV": 2.86, "direct_absorption_at_589_nm_per_μm": 0, "efficiency_of_an_ideal_solar_cell_0.5_μm_thick_by_direct_absorption_percent": 8.8}, "ground_state": {"method": "r²SCAN+rVV10", "program": "dft", "energy_above_hull_meV_per_atom": 2, "magnetic_order": "none"}, "notes_on_the_results": {"notes": ["Every transition is moved up by 0.47 eV, which makes the least direct gap 2.67 eV, as in HSE06. The band gap in HSE06 is 2.59 eV, and without phonons nothing is absorbed between the two.", "The transition across r²SCAN+rVV10's least direct gap, at a point near k = (−0.21, 0.29, 0.54), is weak: its Kane energy 2|p|²/m is 0.99 eV, as a mean over polarisations. The first transition at that point whose mean Kane energy is 1 eV or more lies 0.78 eV higher.", "Some polarisation reaches 1 per μm at 2.67 eV, and at 2.81 eV all of them do, a spread of 0.14 eV. The first polarisation lies at 57° from c and the last at 43° from c, 89° apart.", "Up to 10 eV, the mean ε₂, smoothed by 0.1 eV, has a peak of 9.9 at 3.7 eV.", "The mean index rises by 0.3089 from 656 to 486 nm, for an Abbe number of 4.8, which doesn't count, since the crystal absorbs at or near those wavelengths.", "Sunlight (AM1.5G) offers 5.2 mA/cm² above the band gap of 2.59 eV, of which a film 500 nm thick on a mirror, with no reflection at its front, absorbs 4.2 by direct transitions. With only the radiative loss of a perfect absorber with that gap, a film's efficiency would be 8.8%.", "Spin–orbit coupling, which is left out, narrows the least direct gap by 0.16 eV, and may move the onsets by as much."]}, "run_times": {"this_property": ["HSE06 single point with band energies (28 atoms, 3×3×3 k-mesh, bands at 9 k-points): 40 s on 32 vCPUs (AMD EPYC).", "r²SCAN+rVV10 single point with independent-particle optics (28 atoms, 48 k-points, 165 bands, k·p interpolation between the k-points): 38 s on 16 vCPUs (Intel Xeon).", "r²SCAN+rVV10 single point with independent-particle optics (28 atoms, 48 k-points, 1 k-point for the optics, 44 empty bands): 26 s on 16 vCPUs (Intel Xeon).", "Together these used 38 vCPU-minutes."]}}